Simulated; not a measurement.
{"formula": "CoCrSe4", "space_group": "P2/m", "property": "band gap", "method": {"name": "HSE06, without phonons or spin–orbit coupling", "program": "dft", "known_error": "In our tests HSE06 left no gap in two magnets that are measured to have one of about 1 eV or more."}, "notes": ["The calculation keeps the crystal's symmetry, so it could miss a gap that needs orbitals or charges to order, or atoms to pair.", "The remaining notes are on the crystal's structure and ground state.", "Without a U, r²SCAN+rVV10 can turn an insulating sulfide or selenide with moments into a metal, as r²SCAN did GaV₄S₈ in our tests, though most such metals had no gap in HSE06 either.", "r²SCAN+rVV10 can give a metal moments that are too large, or that the real one lacks, and can choose the wrong order."], "structure": {"cell": {"a": 5.473, "b": 3.491, "c": 5.981, "beta": 89.74}, "sites": [["Co", "1a", 0, 0, 0], ["Cr", "1f", 0, 0.5, 0.5], ["Se", "2m", 0.2572, 0, 0.6739], ["Se", "2n", 0.2408, 0.5, 0.1506]], "relaxed_in": "r²SCAN+rVV10", "starting_structure": "a calculated one from the Alexandria database"}, "values": {"band_gap_eV": 0.0}, "ground_state": {"method": "r²SCAN+rVV10", "program": "dft", "energy_above_hull_meV_per_atom": 82, "band_gap_eV": 0.0, "magnetic_order": "ferromagnetic"}, "notes_on_the_results": {"notes": ["Neither spin has a gap at the Fermi level in HSE06."]}, "run_times": {"this_property": ["HSE06 single point with band energies, 2 runs (6 atoms, 144 k-points, bands at 6 k-points, spin-polarised): 6.8 to 9.3 min each on 16 vCPUs (Intel Xeon).", "PBEsol+U single point, 6 runs (6 atoms, 45 k-points, spin-polarised): 8 to 17 s each on 4 vCPUs (Intel Xeon), summing to 76 s.", "PBEsol+U search for the lowest filling of the orbitals (6 atoms, 45 k-points, spin-polarised, light settings): 27 s on 4 vCPUs (Intel Xeon).", "Together these used 4.4 vCPU-hours."]}}